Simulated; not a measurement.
{"material": "amorphous Si₆₀Al₂₇B₁₃ oxide", "family": "silicate glasses and oxynitrides", "design": {"base": "Si", "second": "B", "second_percent": 13, "third": "Al", "third_percent": 27, "fourth": null, "fourth_percent": 0, "nitrogen": 0}, "nominal_atomic_percent": {"Al": 9.64, "B": 4.64, "O": 64.29, "Si": 21.43}, "method": "One cell of this glass, which learned potentials quenched from the melt and DFT then relaxed. One cell's values scatter about the glass's. Springs kept the hot anions from pairing. So fast a quench leaves more disorder than a real glass has, and the composition may really crystallise or unmix. VASP then calculated the cells in r²SCAN+rVV10 at one k-point, without spin. A learned potential proposes how the ions follow a strain or a field, and directions in which it slides are pinned. That can leave one cell's modulus a fifth too high. The moduli are Voigt's averages, an upper bound. Neighbours are counted within 1.32 times the cation's usual distance to its three nearest anions, and their means are over the cations. The mean bond length averages each kind of bond's median. The formation energy is from the elements' crystals and molecules, with no correction. The electrons' responses are plain r²SCAN's. The spectrum is of independent electrons on a finer mesh, with the empty bands raised by HSE06's shift. Tauc's line is fitted where α is 30,000 to 200,000 per cm, and no gap is given where it ends well below the cells' lowest transitions. The index is at 633 nm, from ε∞ in a finite field, with that spectrum's dispersion.", "check_against_measurements": {"summary": "Against measurements on dense films and bulk glasses of oxides and oxynitrides, this method's mean error, and its root-mean-square error in a change, were: density 1% low and 5% (45 cases); Young's modulus 18% low and 21% (29 cases); index 1% high and 3% (34 cases); dielectric constant κ 3% low and 37% (76 cases); Tauc gap 13% low and 23% (31 cases, and 1 with no value). Over amorphous materials of all sorts, they were 1% high and 2% for 50 bond lengths, and 1% high and 13% for 53 coordination numbers. No formation energy or thermal conductivity was compared.", "properties": {"density": {"bar": "met", "least_change_taken_as_resolved": "12%"}, "Young's modulus": {"bar": "missed, with an error in a change of 21% (23% among films), against a bar of 11% and 64% for predicting no change", "least_change_taken_as_resolved": "26%"}, "refractive index": {"bar": "missed, with an error in a change of 4.1% among films, against a bar of 3.5% and 19% for predicting no change", "least_change_taken_as_resolved": "7%"}, "dielectric constant κ": {"bar": "missed, with an error in a change of 37% (45% among films), against a bar of 15% and 90% for predicting no change", "least_change_taken_as_resolved": "57%"}, "Tauc gap": {"bar": "missed, with an error in a change of 23%, against a bar of 9% and 39% for predicting no change", "least_change_taken_as_resolved": "26%"}, "mean bond length": {"bar": "missed, with an error in a change of 2.7% among films, against a bar of 2% and 22% for predicting no change", "least_change_taken_as_resolved": "4%"}, "mean coordination number": {"bar": "missed, with an error in a change of 13% (15% among films), against a bar of 10% and 69% for predicting no change", "least_change_taken_as_resolved": "17%"}}}, "atoms_in_the_cell": {"Al": 10, "B": 4, "O": 63, "Si": 21}, "density_g_per_cm3": 2.38, "youngs_modulus_gpa": 71.783, "mean_coordination": 3.943, "mean_bond_length_angstrom": 1.637, "formation_energy_ev_per_atom": -2.953, "static_dielectric_constant": 4.726, "refractive_index": 1.512, "tauc_gap_ev": 6.75, "bulk_modulus_gpa": 49.145, "shear_modulus_gpa": 28.563, "electronic_dielectric_constant": 2.259, "hse06_gap_between_levels_at_gamma_ev": 6.177, "failures": [], "structure_from_the_learned_potential": {"cubic_cell_side_angstrom": 11.009, "positions_angstrom": {"Al": [[3.694, 8.272, 6.737], [6.067, 9.485, 10.321], [10.333, 1.452, 3.976], [5.465, 4.032, 8.714], [2.512, 5.341, 7.959], [10.23, 7.875, 0.523], [1.546, 8.935, 8.844], [2.519, 0.252, 8.285], [0.912, 10.828, 0.104], [1.117, 2.857, 7.506]], "B": [[7.913, 6.814, 1.286], [3.576, 4.56, 10.337], [6.661, 8.049, 7.025], [7.416, 5.225, 10.425]], "O": [[5.401, 8.454, 6.815], [8.194, 4.252, 6.674], [8.852, 7.711, 1.513], [4.173, 4.307, 4.864], [0.372, 7.939, 8.16], [10.288, 6.771, 10.231], [7.158, 5.074, 9.014], [6.292, 10.707, 8.876], [7.643, 8.976, 7.344], [5.985, 2.387, 8.899], [3.388, 5.975, 10.58], [4.954, 0.932, 6.995], [7.774, 9.254, 10.506], [7.527, 0.613, 6.736], [8.995, 10.73, 8.769], [1.151, 1.461, 0.49], [2.709, 3.715, 0.053], [3.209, 7.735, 5.137], [8.936, 2.774, 1.683], [4.899, 6.573, 3.439], [2.442, 8.258, 10.356], [5.518, 2.106, 0.707], [1.661, 4.883, 4.087], [7.352, 4.081, 0.163], [0.574, 0.575, 4.781], [5.036, 4.329, 10.543], [0.909, 5.421, 8.545], [3.622, 4.335, 8.853], [4.523, 0.686, 2.683], [7.056, 6.734, 6.952], [1.382, 2.528, 9.146], [2.398, 2.431, 4.661], [7.243, 6.274, 2.333], [5.512, 4.499, 7.037], [10.238, 4.703, 5.065], [5.45, 10.47, 0.554], [10.382, 5.083, 2.398], [10.517, 3.004, 7.047], [7.125, 0.809, 2.192], [5.546, 4.304, 2.172], [5.892, 0.006, 4.787], [2.17, 4.147, 6.616], [3.315, 6.995, 8.12], [10.381, 9.684, 10.933], [6.597, 4.956, 4.518], [1.929, 9.972, 1.193], [4.693, 9.19, 3.554], [9.167, 2.318, 4.941], [2.758, 9.536, 7.639], [0.087, 2.952, 3.084], [9.443, 6.115, 7.903], [6.174, 2.553, 5.343], [9.694, 0.508, 2.691], [3.197, 10.943, 4.876], [1.954, 1.27, 6.914], [3.028, 7.77, 2.268], [0.68, 7.627, 1.366], [1.276, 10.597, 9.373], [3.845, 0.719, 9.276], [7.599, 6.431, 10.962], [0.066, 3.699, 0.271], [5.066, 8.117, 9.881], [8.793, 0.684, 0.163]], "Si": [[8.958, 10.313, 10.355], [2.024, 0.975, 5.253], [10.31, 3.601, 1.665], [5.646, 0.713, 1.513], [5.887, 3.652, 0.749], [9.476, 3.526, 5.954], [2.638, 3.972, 5.02], [8.621, 1.155, 1.708], [4.537, 10.721, 3.962], [3.893, 7.793, 3.655], [10.763, 6.551, 8.738], [5.668, 4.079, 5.513], [3.699, 7.313, 9.784], [7.676, 10.489, 7.87], [1.379, 2.85, 10.724], [5.246, 1.025, 8.598], [2.031, 8.394, 1.189], [0.112, 4.54, 3.75], [6.065, 5.539, 3.106], [6.184, 1.073, 5.93], [7.98, 5.581, 7.592]]}}, "structure_relaxed_by_dft": {"cubic_cell_side_angstrom": 11.007, "positions_angstrom": {"Al": [[3.671, 8.262, 6.728], [6.063, 9.487, 10.307], [10.332, 1.435, 3.96], [5.47, 4.041, 8.723], [2.504, 5.328, 7.968], [10.236, 7.886, 0.531], [1.538, 8.93, 8.844], [2.512, 0.242, 8.285], [0.905, 10.832, 0.105], [1.125, 2.832, 7.499]], "B": [[7.912, 6.833, 1.287], [3.574, 4.56, 10.348], [6.649, 8.039, 7.011], [7.42, 5.233, 10.424]], "O": [[5.376, 8.414, 6.807], [8.197, 4.231, 6.679], [8.852, 7.735, 1.514], [4.174, 4.318, 4.876], [0.364, 7.926, 8.17], [10.288, 6.769, 10.252], [7.154, 5.072, 9.017], [6.292, 10.714, 8.87], [7.616, 8.989, 7.324], [5.979, 2.394, 8.925], [3.372, 5.978, 10.58], [4.955, 0.964, 6.996], [7.77, 9.248, 10.483], [7.531, 0.644, 6.745], [9.004, 10.722, 8.756], [1.129, 1.467, 0.496], [2.712, 3.705, 0.063], [3.189, 7.731, 5.124], [8.932, 2.775, 1.668], [4.887, 6.561, 3.437], [2.434, 8.258, 10.353], [5.519, 2.112, 0.717], [1.664, 4.879, 4.081], [7.354, 4.089, 0.168], [0.578, 0.573, 4.768], [5.037, 4.348, 10.562], [0.911, 5.411, 8.571], [3.631, 4.337, 8.855], [4.525, 0.677, 2.689], [7.071, 6.73, 6.951], [1.388, 2.526, 9.142], [2.403, 2.429, 4.667], [7.233, 6.292, 2.328], [5.53, 4.504, 7.046], [10.238, 4.687, 5.069], [5.455, 10.474, 0.545], [10.374, 5.084, 2.393], [10.525, 2.978, 7.032], [7.129, 0.807, 2.188], [5.559, 4.298, 2.19], [5.9, 0.008, 4.799], [2.166, 4.139, 6.621], [3.29, 6.993, 8.119], [10.379, 9.686, 10.933], [6.61, 4.972, 4.526], [1.93, 9.982, 1.188], [4.706, 9.179, 3.562], [9.164, 2.306, 4.92], [2.752, 9.527, 7.639], [0.084, 2.949, 3.078], [9.438, 6.088, 7.93], [6.178, 2.566, 5.326], [9.71, 0.504, 2.654], [3.208, 10.935, 4.886], [1.954, 1.255, 6.914], [3.061, 7.782, 2.238], [0.686, 7.64, 1.373], [1.273, 10.589, 9.376], [3.842, 0.7, 9.275], [7.598, 6.443, 10.958], [0.063, 3.707, 0.261], [5.058, 8.12, 9.876], [8.771, 0.686, 0.143]], "Si": [[8.955, 10.309, 10.342], [2.029, 0.967, 5.25], [10.309, 3.6, 1.659], [5.644, 0.714, 1.514], [5.892, 3.656, 0.759], [9.472, 3.503, 5.949], [2.64, 3.971, 5.023], [8.619, 1.155, 1.691], [4.549, 10.71, 3.971], [3.891, 7.789, 3.646], [10.757, 6.538, 8.756], [5.676, 4.093, 5.517], [3.693, 7.31, 9.777], [7.678, 10.496, 7.86], [1.376, 2.851, 10.722], [5.242, 1.034, 8.603], [2.039, 8.402, 1.18], [0.11, 4.544, 3.748], [6.07, 5.547, 3.112], [6.189, 1.091, 5.928], [7.976, 5.566, 7.592]]}}, "run_times": ["melt and quench on the learned potential PET-MAD-S 1.6, 6 runs (98 atoms): 4,303 to 10,274 s each on 4 vCPUs (AMD EPYC, Intel Xeon).", "r²SCAN+rVV10 relaxation in VASP, 6 runs (98 atoms): 198 to 722 s each on 16 vCPUs (AMD EPYC, Intel Xeon).", "r²SCAN response to a field in VASP, 3 runs (98 atoms): 831 to 1,551 s each on 16 vCPUs (AMD EPYC, Intel Xeon).", "r²SCAN+rVV10 force constants in VASP, 3 runs (98 atoms): 342 to 700 s each on 16 vCPUs (AMD EPYC, Intel Xeon).", "r²SCAN+rVV10 elastic constants in VASP, 5 runs (98 atoms): 583 to 1,071 s each on 16 vCPUs (AMD EPYC, Intel Xeon).", "HSE06 levels in VASP, 3 runs (98 atoms): 135 to 148 s each on 16 vCPUs (AMD EPYC).", "r²SCAN optical spectrum in VASP, 3 runs (98 atoms): 440 to 607 s each on 16 vCPUs (AMD EPYC, Intel Xeon).", "r²SCAN response to a field in VASP (again, by damped steps, as the Born charges had missed their sum rule) (98 atoms): 1,138 s on 16 vCPUs (Intel Xeon)."]}